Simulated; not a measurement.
{"film": "amorphous In–Zn oxide (In:Zn = 1:5)", "defect": "one H in an oxygen vacancy", "method": "Plane-wave PAW DFT in VASP 6.6.1, with the potentials In_d, Ga_d_GW, Zn, O and H, at 450 eV, in a periodic amorphous cell of about 72 metal atoms, made self-consistent at the one k-point (¼, ¼, ¼). Each run begins with a rough one in PBEsol, which in a charged cell gives a BRMIX warning, as it starts from neutral atoms. Every run is a single point at a structure that r²SCAN relaxed in our DFT code, in a cell that a learned potential had quenched. A defect's structure is a minimum from a search about one site. It needn't be the lowest there, nor its charge the stable one. The cell has one defect for about 100 O, and a uniform background cancels any charge. Its O are matched to the perfect film's by the least movement, which also names any vacant site, and a distance from the defect is from the nearest of that site and its H. r²SCAN and LAK are meta-GGAs, and HSE06 is a screened hybrid. A shift is a core electron's binding energy, as XPS sees it, less its element's mean in the perfect cell. An initial-state shift has no hole, and is that of the depth of r²SCAN's 1s level, for the metals too. A shift with the hole comes from the cost in total energy of taking an electron from one atom's O 1s, In 3d, Ga 2p or Zn 2p shell and out of the cell, while the valence electrons relax, without spin, and the atoms and the other core electrons are held. That cost less the 1s level's depth is set against its mean over eight O, or two atoms of that metal, drawn at random from the perfect cell, and the difference is added to the initial-state shift. A defect's cell is aligned with the perfect one on the levels of the half of the atoms that lie furthest from the defect. The atoms described are any hydroxyl's O, the nearest metal to any H on metal and, where electrons are trapped, the nearby metal or pair of metals whose spheres gain most s electrons in r²SCAN. Beside an H, those must also match the metals that hold the electrons in our DFT code. If that leaves no O or no metal, the most changed one is added, which is that within 4 Å whose 1s level the defect moves most, up or down. In, Ga and Zn count as bonded to O within 2.65, 2.35 and 2.5 Å, and to H within 2.45, 2.2 and 2.25, and H to O within 1.3.", "film's_making": "The film is modelled by 6 cubic, periodic and stoichiometric cells of 150 atoms, with no surface and no hydrogen of their own. A learned potential cooled each from a melt, at 30 K/ps from 1,900 to 700 K, at no pressure. Most compositions were cooled more slowly, but those like this one then tend to crystallise. 2 more of this film's cells were dropped for beginning to crystallise. r²SCAN relaxed the cells to zero pressure, though a cube keeps a shear stress of about 1 GPa, and aged them: it put a vacancy (neutral, and +2) or a proton at each O, or a hydride beside each metal atom, relaxed, undid that and relaxed again, and kept any form that was over 0.04 eV lower with no O–O or metal–metal bond. A wider search can still find lower ones. A sputtered or ALD film isn't made so, and its structure may differ.", "known_errors": "An initial-state shift can have the wrong sign beside a defect: in our first 450 or so defects, r²SCAN's hole added 0.4 to 1.0 eV at a hydroxyl, and took 0.3 to 1.0 eV from a metal with trapped electrons, 0.2 ± 0.1 from a hydride's metal and 0.1 ± 0.2 from an O beside a vacancy. Beside a charged defect that was alone, with no free carriers, the shifts would be roughly 0.2 eV higher for each positive charge and lower for each negative one, which can be 100% of them, and that isn't added. The few drawn atoms leave the zero of the shifts with a hole unsure by about 0.04 eV, or 8% of a shift of 0.5 eV. In five defects' cells, a cutoff of 600 eV or four k-points moved r²SCAN's shifts by at most 0.01 eV, or 2% of their mean size. Between gases, such shifts were within about 5% of those of PySCF with all electrons, though each metal had only two or three gases. No larger cell was tried, and no second code has repeated a film.", "lab_check": "Against hydroxyls' measured O 1s shifts in eight crystalline hydroxides and oxyhydroxides, r²SCAN's were 14% (0.16 eV) off on average, mostly too small, which passes our bar of 25%. LAK's and HSE06's were 12% off. In amorphous InGaZnO₄, ZnGa₂O₄ and ZnAl₂O₄, seven separations of O 1s from a metal's line, less the same in that metal's own oxide, were 92% (0.23 eV) off in r²SCAN, which misses that bar, though the sources themselves scatter by 0.1 to 0.3 eV. The shifts of metal–metal bonds in GaSe and InSe had the right sign and were 33% too small, but are too few for a test. No shift at a vacancy or a hydride was checked.", "series": "XPS shifts: single H atoms in oxygen vacancies in amorphous In–Zn oxide (In:Zn = 1:5)", "cell": {"name": "cell 6, site 120", "atoms_with_no_defect": "In12 Zn60 O78", "side_Å": 12.22, "film's_density_g/cm³": 5.92}, "charge": "+1", "hydrogen_is": "H on metal", "metals_about_the_vacant_site_in_the_perfect_film": "Zn4", "atoms_within_4_Å_of_the_defect_or_described_below,_by_their_numbers_in_this_cell,_xyz_in_Å": "the vacant site: 0.03 -0.41 -0.23; H 149: 0.00 0.00 0.00; Zn 42: -0.90 1.29 -0.57; Zn 41: 0.21 -0.22 1.66; Zn 53: -0.46 -0.67 -2.33; Zn 38: 2.31 -0.22 -0.55; O 87: -1.91 -1.28 -1.15; O 90: 1.54 -0.39 -2.34; O 133: 2.19 1.26 0.66; Zn 65: -1.87 -2.04 0.68; O 111: -1.58 -0.86 2.33; O 117: 1.76 -1.46 1.98; O 80: -0.89 1.31 -2.59; O 121: -2.68 1.47 0.24; O 135: 0.27 1.31 2.85; O 101: -0.42 -3.34 1.00; O 77: -0.42 3.20 -0.17; O 84: 2.82 -2.14 -0.72; In 4: 1.65 -3.21 0.62; Zn 19: 1.57 3.01 0.23; Zn 56: -2.83 0.64 2.06; Zn 64: 2.50 1.25 2.70; Zn 24: 2.44 -2.17 -2.73; Zn 40: 2.31 1.40 -2.90", "atoms": [{"line": "O 1s of atom 117", "is": "the most changed O within 4 Å", "neighbours_(and_how_many_O_each_metal_has)": "Zn at 2.02 Å (3 O), Zn at 2.11 Å (4 O), In at 2.20 Å (5 O), In at 2.22 Å (5 O)", "from_the_defect_Å": 3.0, "in_the_perfect_film": "Zn at 1.98 Å (4 O), Zn at 2.04 Å (4 O), In at 2.18 Å (5 O), In at 2.40 Å (6 O)", "moved_from_there_Å": 0.23, "initial-state_shift_in_r²SCAN_eV": 0.33, "of_which_the_change_from_the_perfect_film_eV": 0.42, "shift_with_the_hole_eV": {"r²SCAN": 0.19, "LAK": 0.23, "HSE06": 0.22}}, {"line": "Zn 2p of atom 42", "is": "the nearest metal to an H on metal", "neighbours": "O at 1.97, 2.01 and 2.03 Å; H at 1.67 Å; nearest metal Zn at 2.67 Å", "from_the_defect_Å": 1.67, "in_the_perfect_film": "O at 1.96, 1.97, 1.99 and 2.06 Å; nearest metal Zn at 2.64 Å", "moved_from_there_Å": 0.16, "initial-state_shift_in_r²SCAN_eV": 0.68, "of_which_the_change_from_the_perfect_film_eV": 0.67, "shift_with_the_hole_eV": {"r²SCAN": 0.35, "LAK": 0.36, "HSE06": 0.36}}], "other_atoms_within_4_Å": {"columns": "the atom (and its neighbours), its distance from the defect in Å, its initial-state shift in r²SCAN, and the change in that from the perfect film, in eV", "rows": ["Zn 41 (3 O and 1 H, was 4 O) 1.69 0.59 0.76", "Zn 53 (4 O) 2.17 0.06 -0.06", "Zn 38 (4 O) 2.31 0.41 0.47", "O 87 (Zn3, was Zn4) 2.31 -0.17 -0.16", "O 90 (Zn4) 2.59 0.20 0.14", "O 133 (Zn4) 2.61 -0.02 0.17", "Zn 65 (4 O) 2.67 -0.25 0.01", "O 111 (Zn4) 2.94 0.16 0.19", "O 80 (Zn4) 3.04 0.16 0.16", "O 121 (InZn3) 3.07 0.04 0.35", "O 135 (Zn4) 3.15 0.15 0.08", "O 101 (InZn3) 3.21 0.05 0.01", "O 77 (InZn3) 3.23 0.28 0.07", "O 84 (In2Zn2) 3.32 0.26 -0.02", "In 4 (5 O) 3.35 0.22 0.03", "Zn 19 (4 O) 3.40 -0.06 0.04", "Zn 56 (4 O) 3.56 0.14 0.18", "Zn 64 (5 O) 3.89 -0.51 0.07", "Zn 24 (4 O) 3.89 0.39 -0.08", "Zn 40 (4 O) 3.94 0.49 0.13"]}, "initial-state_shifts_in_r²SCAN_of_the_cell's_77_O": {"mean_change_from_the_perfect_film_of_the_11_within_4_Å_eV": 0.13, "greatest_eV": {"here": 0.6, "at_the_same_sites_in_the_perfect_film": 0.56}, "number_over_+0.8_eV": {"here": 0, "at_the_same_sites_in_the_perfect_film": 0}}, "rough_addition_to_the_shifts_beside_the_defect_if_it_were_alone,_with_no_background_or_free_carriers,_as_a_point_charge_in_the_film's_calculated_static_permittivity_eV": 0.23, "mean_seconds_for_one_hole_on_16_vCPUs,_with_the_last_two_starting_from_r²SCAN's_orbitals": {"the start in PBEsol": 153, "r²SCAN": 236, "LAK": 434, "HSE06": 2222}, "run_times": ["r²SCAN ground state, with core levels and field gradients, in VASP, 2 runs (150 atoms): 513 to 516 s each on 16 vCPUs (AMD EPYC).", "single points with a core hole in r²SCAN, then LAK, then HSE06, in VASP, 2 runs (150 atoms): 2,068 to 4,029 s each on 16 vCPUs (AMD EPYC).", "LAK ground state, with core levels and field gradients, in VASP (150 atoms): 403 s on 16 vCPUs (Intel Xeon).", "HSE06 ground state, with core levels and field gradients, in VASP (150 atoms): 1,499 s on 16 vCPUs (Intel Xeon)."]}